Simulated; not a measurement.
{"fragment": "SiClCH2CHCH2", "formula": "SiC3H5Cl", "face": "CoSi(100)", "about": "Part of a network of reactions for the thermal atomic layer deposition of CoSi on itself. The slab was cut from the crystal at rev-vdW-DF2's lattice (a = 4.419 Å), and is 7.5 Å thick, with its lowest 50% of atoms held and Co and Si outermost. In rev-vdW-DF2 it had the lowest surface energy, by only 1 to 3%, of 29 endings of 6 low-index faces that aren't polar, each in its smallest cell, at chemical potentials midway between those of the film's equilibria with its two neighbouring solids. In rev-vdW-DF2's tests of this slab with Cl, CO and an adatom, a finer k-mesh than the energies' moved an energy of adsorption by up to 0.008 eV (0.5%), a wider cell (where the site was the same) by 0.005 eV (0.3%), and more held layers by 0.01 eV (0.7%), where the percentages are of those energies' mean size. The clean slab has no moment in rev-vdW-DF2, but r²SCAN+rVV10 has a magnetic state that is 20 meV an atom lower, which isn't used.", "method": "Plane-wave PAW DFT. rev-vdW-DF2 made the structures and vibrations, from starts that learned potentials proposed, and r²SCAN+rVV10, optB88-vdW and RPBE are single points on those structures. optB88-vdW is close kin to rev-vdW-DF2, so their agreement shows little, and RPBE has no dispersion, so it binds large fragments too weakly. A star marks what is adsorbed. Each fragment is alone in its cell on a clean face, where a film that grows is crowded and rough. Energies are electronic, with no zero-point energy unless they say so. The slab is Co48Si48, with its lowest 48 atoms held, in a cell of 1.17 nm² by 25 Å, with a dipole correction. Its k-mesh is 2×2 shifted for structures and 3×3 for energies, which are extrapolated from a Gaussian smearing of 0.2 eV. Each energy had a search for lower electronic states. rev-vdW-DF2's also tested for a magnet, and the other methods have spin only where it found one. Free molecules and solids were relaxed in rev-vdW-DF2 too, in cells and meshes of their own, and each method has one cutoff for them and the slab. Atoms count as bonded within 1.22 times the sum of their covalent radii plus 0.1 Å, and hollows of different stacking aren't told apart. Wavenumbers are with the slab held still, so by the reduced mass the stretch of a bond to one of its atoms is too low, by up to about half where that atom is much the lighter.", "search": "The learned potential PET-MAD relaxed 112 starts, which were made by docking it at random sites. It then tried 96 changes to the lowest. Another learned potential relaxed 144 more starts. DFT relaxed 4 of the proposed structures.", "known_errors": ["Against 9 binding energies of H, O and small molecules on Ru, Rh and Ir, derived from measurements, the mean absolute error was 0.33 eV (29% of the mean size) in rev-vdW-DF2, 0.49 (43%) in r²SCAN+rVV10, 0.33 (29%) in optB88-vdW and 0.29 (25%) in RPBE. In rev-vdW-DF2, all of them were too strong. RPBE's error is mostly that of NH₃ and two alkanes, which it binds too weakly or not at all. In rev-vdW-DF2, 7 differences between them of over 0.2 eV (0.61 on average) were 25% off, and 100% had the right sign. So rev-vdW-DF2 missed our pass mark (0.2 eV and 25%, with differences under 50% off and 85% right in sign). Trends between faces are barely tested. No measured case had a halogen, a precursor or a large ligand, or was on Mo or a compound.", "A random 75 early fragments were searched again, about three times as hard and from another seed. In rev-vdW-DF2 that found a state over 0.1 eV lower (3% of a mean formation energy) in 6 of them, by at most 0.8 eV. The larger ones among them had had about 50 to 65 starts on PET-MAD, where later ones have 112."], "first_starts_that_became_something_else_on_PET-MAD": {"cyclo[CH(CH2)CH2SiCl]*": 5, "CH2CHCH2* + SiCl*": 3, "SiCH2CHCH2* + Cl*": 1}, "formation_energy_eV": {"reaction": "3 CH4(g) + SiH4(g) + HCl(g) → SiClCH2CHCH2* + 6 H2(g)", "rev-vdW-DF2": 0.03, "r²SCAN+rVV10": 0.14, "optB88-vdW": 0.17, "RPBE": 1.81, "range": "1.78 eV, 331% of their mean size (0.14 eV without RPBE)", "signs": "too near zero to tell"}, "in_rev-vdW-DF2": {"bonded": "C to 1 Co (×2); Si to 2 Co and 3 Si; Cl to 1 Co", "bonds_to_the_slab_Å": {"C1–Co(s)": [2.06], "C4–Co(s)": [2.19], "Si9–Co(s)": [2.28, 2.29], "Si9–Si(s)": [2.65, 2.76, 2.87], "Cl10–Co(s)": [2.48]}, "own_bonds_Å": {"C1–C4": 1.41, "C4–C6": 1.5, "C6–Si9": 1.93, "Si9–Cl10": 2.25}, "bader_charge_e": -0.08, "bader_charges_e": {"C1": -0.13, "C4": -0.1, "C6": -0.62, "Si9": 1.3, "Cl10": -0.67}, "work_function_eV": {"clean": 4.79, "with_it": 4.52}, "d_band_centre_of_the_bonded_atoms_when_clean_eV": -1.12, "largest_move_of_a_slab_atom_Å": 0.19, "wavenumbers_cm-1": "84 106 120 149 154 208 231 240 347 373 397 424 652 709 728 879 896 912 1018 1109 1162 1209 1357 1387 1464 2912 2958 3016 3020 3102", "poses_and_their_eV_above_it_on_the_structures_mesh": [["C to 1 Co (×2); Si to 2 Co and 3 Si; Cl to 1 Co", 0.0], ["C to 1 Co (×2); Si to 2 Co and 3 Si; Cl to 1 Co", 0.06], ["C to 1 Co (×2); Si to 2 Co and 2 Si; Cl to 1 Co", 0.1], ["C to 1 Co (×2); Si to 2 Co and 1 Si; Cl to 1 Co", 0.39]], "structure_Å": "C1 0.00 0.00 2.09; H2 1.06 -0.21 2.28; H3 -0.33 1.02 2.33; C4 -0.93 -1.05 2.13; H5 -0.55 -2.07 2.29; C6 -2.36 -0.88 2.56; H7 -2.53 -1.43 3.50; H8 -2.60 0.18 2.76; Si9 -3.69 -1.55 1.33; Cl10 -5.54 -0.72 2.30; Co(s) -0.33 -0.46 0.11; Co(s) -4.01 -0.96 -0.86; Si(s) -1.87 -1.94 -0.71; Si(s) -5.63 -2.64 -0.11; Si(s) -2.48 0.66 -0.06; Co(s) -3.47 -3.41 0.02; Co(s) -6.50 -0.48 0.03"}, "run_times": ["a search for a fragment's poses with the learned potential PET-MAD (106 atoms): 1,023 s on 16 vCPUs (AMD EPYC).", "relaxations with a learned potential, and not DFT (106 atoms): 22 s on one shared H100.", "rev-vdW-DF2 relaxation of a slab, 5 runs (96 to 106 atoms): 26 to 302 s each on 16 vCPUs (AMD EPYC, Intel Xeon).", "rev-vdW-DF2 single point on a slab, with a search for lower electronic states, 3 runs (96 to 106 atoms): 18 to 821 s each on 16 vCPUs (AMD EPYC).", "r²SCAN+rVV10 single point on a slab, with a search for lower electronic states, 2 runs (96 to 106 atoms): 173 to 273 s each on 16 vCPUs (AMD EPYC).", "optB88-vdW single point on a slab, with a search for lower electronic states, 2 runs (96 to 106 atoms): 42 to 83 s each on 16 vCPUs (AMD EPYC).", "RPBE single point on a slab, with a search for lower electronic states, 2 runs (96 to 106 atoms): 36 to 93 s each on 16 vCPUs (AMD EPYC).", "rev-vdW-DF2 force constants of an adsorbate by finite differences in the DFT code, 2 runs (106 atoms): 630 to 750 s each on 16 vCPUs (AMD EPYC)."]}